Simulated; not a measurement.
{"material": "amorphous Ni₆₅Mg₂₂Mo₇Ta₆", "family": "amorphous metals", "design": {"base": "Ni", "second": "Ta", "second_percent": 6, "third": "Mo", "third_percent": 7, "fourth": "Mg", "fourth_percent": 22}, "nominal_atomic_percent": {"Mg": 22.0, "Mo": 7.0, "Ni": 65.0, "Ta": 6.0}, "method": "One cell of this glass, which learned potentials quenched from the melt and DFT then relaxed. One cell's values scatter about the glass's. So fast a quench leaves more disorder than a real glass has, and the composition may really crystallise or unmix. VASP then calculated the cells in r²SCAN at one k-point, without spin. A cell counts as relaxed if no force is over 0.15 eV/Å. For the moduli, our DFT code relaxed the atoms of this cell further, to a tolerance of 0.01 eV/Å, in r²SCAN at one k-point, at VASP's volume and with spin treated as in VASP. No atom moved by more than 0.03 Å. Our DFT code then relaxed the atoms again under each of six strains, at ±1%. A cell gives no moduli if an atom then moves by over 0.15 Å. One k-point is coarse for a metal, so a finer mesh could move the moduli either way. The moduli are Voigt's averages, an upper bound. Neighbours are counted within the mean of their solid-angle shells, and their means are over the atoms. The mean bond length averages each kind of bond's median. The formation energy is from the elements' crystals and molecules, whose runs had their own cutoff and k-meshes, with no correction.", "check_against_measurements": {"summary": "Against measurements on amorphous metals, this method's mean error, and its root-mean-square error in a change, were: density 3% high and 9% (31 cases); Young's modulus 9% low and 17% (58 cases, and 2 with no value). Over amorphous materials of all sorts, they were 1% high and 2% for 50 bond lengths, and 1% high and 13% for 53 coordination numbers. No formation energy or thermal conductivity was compared. Magnetisations were compared almost only for alloys rich in Fe, Co and Ni. The spins start parallel, so a dilute alloy can keep a moment here and really be no ferromagnet, as Co₄₅Y₅₅ did, with 0.12 T. Moduli for which DFT relaxed the atoms under strain, as here, weren't compared with measurements. In those that were, a learned potential proposed how the atoms shift, which relaxes them less fully, and so gives stiffer values. So this record's method is probably further below measured moduli, on average, than that comparison shows.", "properties": {"density": {"bar": "missed, with an error in a change of 9%, against a bar of 5.5% and 80% for predicting no change", "least_change_taken_as_resolved": "10%"}, "Young's modulus": {"bar": "unchecked", "least_change_taken_as_resolved": "22%"}}}, "atoms_in_the_cell": {"Mg": 22, "Mo": 7, "Ni": 65, "Ta": 6}, "density_g_per_cm3": 7.811, "youngs_modulus_gpa": 95.576, "mean_coordination": 12.22, "mean_bond_length_angstrom": 2.621, "formation_energy_ev_per_atom": -0.02, "bulk_modulus_gpa": 141.177, "shear_modulus_gpa": 34.45, "failures": [], "structure_from_the_learned_potential": {"cubic_cell_side_angstrom": 10.902, "positions_angstrom": {"Mg": [[9.314, 1.628, 6.031], [0.149, 4.192, 5.395], [8.408, 3.428, 0.765], [7.706, 6.038, 9.818], [8.293, 8.161, 7.343], [5.025, 4.833, 2.116], [8.983, 4.993, 7.416], [2.358, 4.138, 1.023], [4.945, 10.568, 7.51], [2.855, 7.104, 0.967], [9.833, 9.634, 9.495], [6.842, 2.921, 6.794], [6.54, 8.806, 9.624], [10.644, 0.776, 1.528], [7.106, 1.358, 4.233], [5.605, 7.552, 2.75], [2.555, 5.122, 3.895], [7.762, 0.546, 8.38], [4.331, 2.606, 10.838], [5.161, 4.566, 8.588], [6.566, 5.861, 6.382], [10.771, 7.068, 6.738]], "Mo": [[9.346, 8.776, 4.623], [0.034, 7.864, 1.693], [2.875, 2.457, 5.149], [0.757, 1.038, 4.822], [1.986, 0.275, 7.415], [2.291, 0.468, 3.002], [1.314, 9.195, 5.449]], "Ni": [[1.059, 10.854, 10.198], [7.994, 10.473, 0.057], [8.856, 6.389, 5.165], [7.385, 5.754, 1.491], [1.944, 9.465, 1.307], [0.963, 5.486, 10.515], [3.782, 5.42, 10.374], [2.416, 4.568, 6.7], [9.722, 5.817, 0.744], [9.639, 2.744, 8.131], [4.101, 6.34, 6.981], [8.553, 7.377, 2.8], [7.703, 10.208, 5.851], [7.109, 8.445, 1.149], [4.679, 8.867, 0.601], [4.426, 7.454, 9.155], [0.815, 5.649, 2.158], [6.848, 1.706, 10.737], [6.164, 4.231, 10.883], [5.554, 10.061, 4.89], [6.996, 5.647, 3.855], [7.435, 3.565, 2.927], [5.826, 2.276, 1.932], [10.245, 6.732, 9.185], [4.807, 5.834, 4.629], [5.518, 1.954, 8.689], [5.32, 0.041, 10.07], [3.512, 2.4, 7.546], [5.685, 8.21, 7.1], [0.424, 9.676, 3.241], [0.105, 6.987, 4.123], [6.931, 7.928, 4.978], [2.157, 7.878, 3.357], [2.111, 6.826, 5.745], [10.836, 3.554, 1.108], [9.079, 7.979, 0.137], [8.32, 3.949, 5.062], [9.306, 1.531, 10.242], [8.165, 1.134, 1.931], [0.494, 4.742, 8.136], [3.931, 9.548, 2.942], [4.656, 0.903, 3.555], [3.26, 10.688, 5.304], [3.519, 2.692, 2.627], [9.784, 4.359, 9.835], [9.171, 9.595, 1.969], [5.015, 1.503, 5.851], [9.394, 0.174, 3.952], [0.893, 8.15, 10.368], [3.128, 8.667, 7.278], [1.947, 1.743, 0.846], [3.686, 0.206, 0.893], [9.651, 2.579, 3.45], [7.339, 9.682, 3.427], [10.157, 10.034, 6.491], [1.085, 2.555, 7.138], [4.612, 4.054, 6.174], [5.347, 3.307, 4.133], [1.122, 2.904, 3.084], [0.91, 9.073, 8.099], [2.549, 3.888, 9.075], [5.58, 6.678, 0.232], [3.098, 1.04, 9.45], [7.6, 3.345, 9.166], [10.692, 0.681, 8.194]], "Ta": [[4.134, 8.129, 5.105], [9.482, 5.052, 3.06], [3.032, 9.452, 9.766], [0.673, 2.539, 9.748], [6.048, 10.704, 1.604], [2.128, 6.616, 8.61]]}}, "structure_relaxed_by_dft": {"cubic_cell_side_angstrom": 10.909, "positions_angstrom": {"Mg": [[9.318, 1.612, 6.025], [0.119, 4.159, 5.411], [8.383, 3.423, 0.761], [7.71, 6.078, 9.856], [8.267, 8.146, 7.333], [5.023, 4.825, 2.109], [8.963, 5.008, 7.432], [2.336, 4.134, 1.024], [4.967, 10.581, 7.508], [2.852, 7.133, 0.945], [9.822, 9.628, 9.409], [6.815, 2.929, 6.778], [6.534, 8.884, 9.611], [10.631, 0.784, 1.52], [7.106, 1.32, 4.247], [5.655, 7.579, 2.75], [2.541, 5.064, 3.918], [7.795, 0.583, 8.381], [4.31, 2.645, 10.814], [5.144, 4.579, 8.576], [6.54, 5.866, 6.375], [10.785, 7.087, 6.767]], "Mo": [[9.403, 8.738, 4.646], [0.039, 7.873, 1.719], [2.847, 2.472, 5.197], [0.852, 0.898, 5.027], [2.032, 0.305, 7.345], [2.275, 0.53, 3.05], [1.275, 9.181, 5.417]], "Ni": [[1.005, 10.867, 10.185], [8.069, 10.497, 0.058], [8.857, 6.371, 5.177], [7.374, 5.732, 1.491], [1.943, 9.52, 1.273], [0.953, 5.507, 10.509], [3.796, 5.439, 10.395], [2.407, 4.598, 6.699], [9.738, 5.827, 0.769], [9.659, 2.782, 8.119], [4.096, 6.371, 6.976], [8.576, 7.368, 2.778], [7.741, 10.209, 5.852], [7.133, 8.409, 1.087], [4.666, 8.897, 0.61], [4.446, 7.506, 9.16], [0.814, 5.653, 2.171], [6.858, 1.687, 10.725], [6.155, 4.247, 10.864], [5.6, 10.039, 4.864], [6.971, 5.603, 3.867], [7.44, 3.519, 2.946], [5.818, 2.25, 1.913], [10.222, 6.748, 9.204], [4.795, 5.865, 4.619], [5.556, 1.956, 8.705], [5.265, 0.075, 10.086], [3.516, 2.425, 7.598], [5.694, 8.231, 7.025], [0.459, 9.697, 3.218], [0.11, 6.909, 4.15], [6.981, 7.918, 4.975], [2.144, 7.808, 3.335], [2.096, 6.815, 5.731], [10.825, 3.529, 1.109], [9.138, 8.009, 0.135], [8.335, 3.937, 5.075], [9.333, 1.571, 10.237], [8.166, 1.14, 1.961], [0.484, 4.813, 8.129], [3.904, 9.533, 2.931], [4.656, 0.886, 3.538], [3.317, 10.61, 5.27], [3.51, 2.691, 2.638], [9.79, 4.37, 9.855], [9.198, 9.596, 1.967], [4.973, 1.516, 5.849], [9.467, 0.141, 3.965], [0.866, 8.151, 10.386], [3.135, 8.717, 7.254], [1.921, 1.715, 0.846], [3.748, 0.285, 0.999], [9.655, 2.552, 3.455], [7.391, 9.669, 3.439], [10.138, 9.963, 6.587], [1.078, 2.618, 7.198], [4.587, 4.076, 6.148], [5.361, 3.303, 4.138], [1.11, 2.836, 3.103], [0.956, 9.072, 8.142], [2.535, 3.977, 9.08], [5.567, 6.698, 0.241], [3.053, 1.048, 9.501], [7.602, 3.364, 9.162], [10.726, 0.717, 8.156]], "Ta": [[4.102, 8.137, 5.061], [9.455, 5.019, 3.052], [3.011, 9.484, 9.757], [0.695, 2.564, 9.746], [6.099, 10.671, 1.615], [2.155, 6.657, 8.625]]}}, "run_times": ["tight r²SCAN relaxation in our DFT code, 6 runs (100 atoms): 36 to 154 s each on 16 vCPUs (AMD EPYC, Intel Xeon).", "r²SCAN relaxations in our DFT code at a strain of each sign, 27 runs (100 atoms): 54 to 198 s each on 16 vCPUs (AMD EPYC, Intel Xeon)."]}